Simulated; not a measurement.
{"formula": "Sr2Ru2Si2C", "space_group": "C2/m", "property": "optical response and colour of a metal", "method": {"name": "r²SCAN", "program": "dft", "known_error": "In our tests on 21 metals, its reflectance near 633 nm missed the measured one by 4 percentage points in the median, but by 19 to 28 in copper, TiN and AuAl₂, and in an earlier test by 38 in VN."}, "notes": ["The spectrum is that of independent particles, without local fields or spin–orbit coupling. The free electrons' damping isn't calculated, but taken as 0.1 eV. The transitions between bands are smeared by 0.1 eV, and their lifetimes, which would smooth peaks and dips, are left out.", "A reflectance is a flat surface's at normal incidence, and the colour is that of its mirror reflection in daylight. They and ε are means over polarisations. The film is free-standing and has that mean ε, and the sunlight is AM1.5G. The sphere is far smaller than the wavelength, and a value for a range is a mean over photon energy.", "The lowest plasmon is taken as the first energy at which ε₁ rises through zero with an ε₂ under 2, or under 5 if that zero is sharp. The strongest peak of energy loss can lie far higher. Over 8 eV ε₁ often grazes zero, so the plasmon can be many eV wide, and another zero could have counted. Its energy hasn't been tested against measurement."], "structure": {"cell": {"a": 11.359, "b": 4.159, "c": 7.406, "beta": 127.16}, "sites": [["Sr", "4i", 0.4383, 0, 0.6906], ["Ru", "4i", 0.191, 0, 0.0813], ["Si", "4i", 0.1895, 0, 0.7581], ["C", "2a", 0, 0, 0]], "relaxed_in": "r²SCAN", "starting_structure": "a calculated one from the Alexandria database"}, "values": {"unscreened_plasma_energy_of_free_electrons_eV": 3.51, "least_unscreened_plasma_energy_over_polarisations_eV": 2.22, "polarisation_of_plasmon_and_onset": "in the direction in which the crystal conducts best", "lowest_plasmon_eV": 14.27, "interband_onset_eV": null, "reflectance_percent": {"450 nm": 41, "550 nm": 42, "633 nm": 42, "650 nm": 41}, "permittivity_at_633_nm": {"ε1": 6.1, "ε2": 14}, "interband_ε2": {"0.5 eV": 21, "0.75 eV": 16, "1 eV": 16, "1.25 eV": 14, "1.5 eV": 11, "2 eV": 14, "3 eV": 9.5, "5 eV": 5.8}, "colour_CIELAB": {"L*": 71, "a*": 0, "b*": 1, "C*": 1}, "sunlight_absorbed_by_an_opaque_piece_percent": 55, "daylight_through_a_10_nm_film_percent": 32, "width_of_hyperbolic_range_eV": 0.0, "absorption_of_a_small_sphere_in_water_um2_per_um3": {"400 to 700 nm": 16, "700 to 1350 nm": 8.0}, "mean_interband_ε2_from_800_to_2500_nm": 15}, "ground_state": {"method": "r²SCAN", "program": "dft", "energy_above_hull_meV_per_atom": 35, "magnetic_order": "none"}, "notes_on_the_results": {"notes": ["The free electrons' plasma energy is 3.51 eV (4.4 along b, 3.6 at 25° from a and 2.2 at 12° from c). The plasmon is given for light polarised in the direction in which the crystal conducts best. That polarisation's ε₁ first rises through zero at 1.57 eV, but with an ε₂ of 13 that is too damped to count as a plasmon. The lowest zero that is sharp, or has little loss, is the plasmon at 14.27 eV.", "Up to 8 eV, the mean ε₂ of the transitions between bands has a local peak of 14 at 2.1 eV. For light polarised in the direction in which the crystal conducts best, the ε₂ of the transitions between bands is already over 1 at 0.3 eV, the lowest energy that is looked at, so no onset is given. A clear window, in which it stays under 1 just above the plasmon, is looked for only where the plasmon lies under 5 eV.", "At 633 nm, by axis, ε is 2.2 + 15i along b, 3.5 + 8.6i at 51° from c and 13 + 17i at 13° from a. Depending on the polarisation, the reflectance runs from 33 to 47%, a contrast of 14 points.", "The absorption of a small sphere of it in water has no strong, clear peak between 0.5 and 5 eV, but rises to 69 μm² per μm³ by 5 eV. The sphere's plasmon needs ε₁ near −3.5 and a small ε₂.", "From 2.20 eV to 6.32 eV, ε₁ is negative for one polarisation and positive for another, and that is the widest of several such stretches. But to count as hyperbolic it has to be larger in size than ε₂ in both, and no such range is 0.05 eV wide. Within that stretch it comes nearest at 4.09 eV, where ε is −3.7 + 10i at 10° from a and 3.4 + 9.3i nearly perpendicular to the ab plane."]}, "run_times": {"this_property": ["r²SCAN single point with independent-particle optics (7 atoms, 450 k-points, 94 bands, k·p interpolation between the k-points): 2.1 min on 4 vCPUs (AMD EPYC)."]}}